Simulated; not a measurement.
{"formula": "In4As3P", "space_group": "P-43m", "property": "point defect", "of": {"defect": "interstitial H"}, "method": {"name": "r²SCAN+rVV10 supercell at one k-point, searched from several starting structures in PBEsol, corrected for its size, and set against HSE06's band edges, with the energies of the states that are stable or nearly so from a larger supercell of 96 atoms", "program": "VASP 6.6.1, with our DFT code for the band edges and the permittivity, and pydefect 0.10.1 for the correction", "known_error": "Hydrogen's levels were 0.07 eV from measured ones on average in eight semiconductors; formation energies were 0.5 eV off for Schottky and Frenkel pairs, nearly all in halides, and a like calculation of neutral oxygen vacancies was 0.8 eV off; those tests had no larger supercell."}, "notes": ["Charges from +1 to −1 were calculated, in a supercell of 48 atoms whose images lie 10.4 Å apart. There, at one mean-value k-point, away from Γ, VASP relaxed 16 defect structures with PBEsol, and then, with r²SCAN+rVV10, the best at each charge that the defect held. A relaxation stops, often at its first step in the second functional, once it is predicted to gain under 4 meV more in the first or 8 meV in the second, and that gain is counted. One that runs out of steps may have up to 50 meV left. The size correction (after Kumagai and Oba) uses a static permittivity of 13.9, from our DFT code's perturbation theory with r²SCAN. That functional gives this crystal a direct gap of only 0.37 eV, so the permittivity is a rough one, from a coarse k-mesh that avoids the points of high symmetry.", "H₂ is taken as no richer than at 1000 K and 1 bar, and all else is at 0 K."], "caution": "Some of these results are doubtful; see the notes after them.", "structure": {"cell": {"a": 6.032}, "sites": [["In", "4e", 0.246, 0.246, 0.246], ["As", "3c", 0, 0.5, 0.5], ["P", "1a", 0, 0, 0]], "relaxed_in": "r²SCAN+rVV10", "starting_structure": "an ordered model of a disordered alloy, made by putting other elements into a structure from the Materials Project or the Crystallography Open Database and relaxing it with the learned potential PET-OMat"}, "values": {"host_band_gap_eV": 0.65, "stable_charges": [1, 0], "transition_levels": [{"charges": "+1/0", "above_valence_band_eV": 0.65, "below_conduction_band_eV": 0.0, "kind": "shallow donor"}], "formation_energy_with_fermi_level_at_valence_band_top_eV": {"+1": 0.98, "0": 1.63, "-1": 3.0}, "formation_energy_with_fermi_level_in_mid_gap_eV": 1.3, "growth_for_these_energies": {"favours_the_defect": "most", "chemical_potentials_from_elements_at_0_K_eV": {"H": -0.71}, "in_equilibrium_with": ["H₂ gas at 1000 K and 1 bar"]}}, "ground_state": {"method": "r²SCAN+rVV10", "program": "our DFT code", "energy_above_hull_meV_per_atom": 3, "magnetic_order": "none"}, "notes_on_the_results": {"notes": ["Aligned by the mean electrostatic potential, HSE06's valence-band top lies 0.16 eV below r²SCAN+rVV10's, and its conduction-band bottom 0.14 eV above r²SCAN+rVV10's, whose gap is 0.35 eV with the supercell's settings. Unless it is said below, a deep level stays put while those edges move, so its depth changes by that edge's shift.", "With r²SCAN+rVV10, VASP also relaxed the states that are stable or nearly so in a larger supercell, of 96 atoms whose images lie 14.8 Å apart, and corrected them likewise. That changed their energies by +0.01 eV at +1. The results include those changes, while the structures and any other state's energy are the first cell's. Counting from the valence-band top, the first cell alone gave (+1/0) shallow, under 0.01 eV from the conduction-band bottom by a hydrogen-like model.", "The level (+1/0) is shallow: no deeper state of its electron was found by a search that began in PBEsol, and a hydrogen-like model with a calculated band mass of 0.056 free-electron masses binds it by under 0.01 eV. No negative state was found to be stable in the gap (though the crossing (+1/−1) lies only 0.36 eV inside the conduction band).", "At a charge of +1, it has 1 P at 1.40 Å.", "At a charge of −1 it or the atoms near it can rearrange, but the best such structure that was found misses being stable by 0.72 eV where it comes nearest: it has 4 In at 2.17 to 2.53 Å.", "Only its likeliest places were calculated, so a lower one may have been missed. With so narrow a gap in r²SCAN the bands are far from parabolic, so the band mass is rough, and so is a shallow level's depth. Only the nearest neighbours are listed, so longer bonds may be left out.", "Another form of this crystal is 1 meV per atom lower, so this one may be unstable to a distortion that this supercell can't hold.", "The remaining notes are on the crystal's structure and ground state.", "In r²SCAN+rVV10, a gap as narrow as this crystal's is often half the real one, or less."]}, "run_times": {"this_property": ["Our DFT code, r²SCAN single point, 2 runs (8 atoms): 6 s (54 k-points) and 9 s (256 k-points) on 4 vCPUs (AMD EPYC).", "Our DFT code, r²SCAN single point with band energies, 4 runs (8 atoms, 5×5×5 k-mesh): from 6 s (bands at 2 k-points) to 11 s (bands at 4 k-points) on 4 vCPUs (AMD EPYC), summing to 37 s.", "Our DFT code, HSE06 single point with band energies (8 atoms, 5×5×5 k-mesh, bands at 2 k-points): 53 s on 16 vCPUs (AMD EPYC).", "Our DFT code, r²SCAN DFPT permittivity and Born charges with their ground state (8 atoms, 54 k-points): 2.2 min on 4 vCPUs (AMD EPYC).", "Our DFT code, r²SCAN DFPT Γ-point phonons with their ground state (8 atoms, 54 k-points): 11 min on 4 vCPUs (AMD EPYC).", "pydefect, finite-size charge corrections, 19 runs: 1 to 3 s each on 4 vCPUs, summing to 39 s.", "Its runs, timed or not, include those on the perfect crystal, and any on an element, but not those behind its hull of competing phases."]}}